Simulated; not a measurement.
{"formula": "Sr2TaN3", "space_group": "Cmc2_1", "property": "point defect", "of": {"defect": "N vacancy", "site": ["N", "8b", 0.1366, 0.198, 0.5318]}, "method": {"name": "r²SCAN supercell at one k-point, searched from several starting structures in PBEsol, corrected for its size, and set against HSE06's band edges", "program": "VASP 6.6.1, with our DFT code for the band edges and the permittivity, and pydefect 0.10.1 for the correction", "known_error": "Seven anion vacancies' levels were 0.6 eV from measured ones on average; formation energies were 0.5 eV off for Schottky and Frenkel pairs, nearly all in halides, and a like calculation of neutral oxygen vacancies was 0.8 eV off."}, "notes": ["Charges from +3 to −1 were calculated, in a supercell of 72 atoms whose images lie 11.2 Å apart. There, at one mean-value k-point, away from Γ, VASP relaxed nine defect structures with PBEsol, and then, with r²SCAN, the best at each charge that the defect held. A relaxation stops, often at its first step in the second functional, once it is predicted to gain under 4 meV more in the first or 8 meV in the second, and that gain is counted. One that runs out of steps may have up to 50 meV left. The size correction (after Kumagai and Oba) uses a static permittivity of 9.3 to 12.9 by axis. Of two sites it is on the one that is lowest at a charge of +3, by 0.54 eV in PBEsol. Its other charges were started only there, and on another site its levels may differ.", "The remaining notes are on the crystal's structure and ground state.", "The gap in r²SCAN is typically 20 to 30% too narrow, by our tests."], "caution": "Some of these results are doubtful; see the notes after them.", "values": {"host_band_gap_eV": 3.29, "stable_charges": [2, 1, 0], "further_charges_may_be_stable": true, "transition_levels": [{"charges": "+2/+1", "above_valence_band_eV": 0.52, "below_conduction_band_eV": 2.77}, {"charges": "+1/0", "above_valence_band_eV": null, "below_conduction_band_eV": null}], "formation_energy_with_fermi_level_at_valence_band_top_eV": {"+2": -1.87, "+1": -1.35, "0": null, "-1": 4.68}, "formation_energy_with_fermi_level_in_mid_gap_eV": 0.29, "growth_for_these_energies": {"favours_the_defect": "most", "chemical_potentials_from_elements_at_0_K_eV": {"N": -2.64}, "in_equilibrium_with": ["elemental Sr", "solid Ta₂N from the Materials Project"]}, "opposite_growth": {"chemical_potentials_from_elements_at_0_K_eV": {"N": -1.03}, "in_equilibrium_with": ["N₂ gas at 1000 K and 1 bar"], "adds_to_formation_energy_eV": 1.61}, "unpaired_electrons": {"+2": 1, "+1": 0, "0": 1}}, "structure": {"cell": {"a": 11.783, "b": 6.869, "c": 5.579}, "sites": [["Sr", "8b", 0.1612, 0.1703, 0], ["Ta", "4a", 0, 0.345, 0.4732], ["N", "4a", 0, 0.3933, 0.1271], ["N", "8b", 0.1366, 0.198, 0.5318]], "relaxed_in": "r²SCAN", "starting_structure": "a guess, made by putting other elements into another crystal's structure, and relaxing or resizing it with learned potentials"}, "ground_state": {"method": "r²SCAN", "program": "our DFT code", "energy_above_hull_meV_per_atom": 0, "magnetic_order": "none"}, "notes_on_the_results": {"notes": ["Aligned by the mean electrostatic potential, HSE06's valence-band top lies 0.49 eV below r²SCAN's, and its conduction-band bottom 0.10 eV above r²SCAN's, whose gap is 2.69 eV with the supercell's settings. These values leave out spin–orbit coupling, which hardly changes the ground state's gap. Unless it is said below, a deep level stays put while those edges move, so its depth changes by that edge's shift.", "It isn't known whether the defect can turn negative.", "At a charge of +2, with one unpaired electron and 64% of the atoms' spin on one Ta, its nearest Ta (at first 1.93 Å away) moves about 0.05 Å outwards. At a charge of +1, its nearest Ta (at first 1.93 Å away) moves about 0.1 Å outwards. At a charge of 0 the defect has the localised electron. 41% of its orbital is on one Ta. The Ta's 3 bonds to N, of 1.88 to 1.94 Å, lengthen by between 0.01 and 0.05 Å.", "The following capture's numbers are only for information, and aren't settled, since the energy of one of its two charges isn't. At a charge of 0 the defect can capture a hole from the valence-band top, which frees 2.52 eV. The atoms then move, by 2.0 amu^½ Å in mass-weighted distance, and give 0.40 eV to phonons, so the emission peaks at 2.13 eV. Of that relaxation, 0.18 eV is the correction for the cell's size, mostly for the ions' polarisation beyond it. The motion and its forces are only those within the cell. By the forces that set off that motion, the phonons' mean energy is 69 meV, and so the Huang–Rhys factor is 5.7. That makes the band 0.39 eV wide at half its height in the cold, and 0.42 eV at 300 K. The two states' parabolas cross 2.8 eV up, which is the classical barrier to capture without light. Any error in HSE06's gap passes into these energies.", "At a charge of 0 the electron is loosely trapped. In our tests such ones came out up to 1.1 eV deeper than in HSE06, so that charge's energy and levels aren't settled.", "These numbers aren't settled, and are only for information. With the Fermi level at the valence-band top, the formation energy came out at 1.17 eV at a charge of 0. A localised carrier's energy is from an orbital of the distorted cell without it, and moves with its band edge from r²SCAN to HSE06. Counted from the valence-band top, the runs put the level (+1/0) at 2.52 eV.", "N₂ is taken as no richer than at 1000 K and 1 bar, and all else is at 0 K. With the Fermi level less than 1.35 eV above the valence-band top its energy is below zero, so it would form until it had pushed the Fermi level back.", "HSE06 often makes so wide a gap too narrow, by a few tenths of an eV or, in the widest, by over 2 eV, so levels may lie further from one edge or both than is given, and one just inside the true gap may be missed. The edges' error also passes into the formation energies of charged states, and of those with a shallow or localised carrier."]}, "run_times": {"this_property": ["Our DFT code, r²SCAN single point (12 atoms, 48 k-points): 14 s on 4 vCPUs (Intel Xeon).", "Our DFT code, HSE06 single point (12 atoms, 48 k-points): 53 s on 16 vCPUs (Intel Xeon).", "Our DFT code, r²SCAN single point with band energies (12 atoms, 90 k-points, bands at 4 k-points): 20 s on 4 vCPUs (Intel Xeon).", "Our DFT code, r²SCAN DFPT Γ-point phonons, permittivity and Born charges with their ground state (12 atoms, 72 k-points, further k-points of its own for the field's response): 28 s on 16 vCPUs (AMD EPYC).", "pydefect, finite-size charge corrections, 14 runs: 2 s each on 4 vCPUs, summing to 28 s.", "Its runs, timed or not, include those on the perfect crystal, and any on an element, but not those behind its hull of competing phases."]}}